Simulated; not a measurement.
{"series": "dissociative adsorption, as the face changes (reaction: B(C₂H₅)₃(g) → B(C₂H₅)₂* + C₂H₅*; crystal: InN; cover of the other sites: none)", "what_changes": "the face", "about": "These values are gathered from the members' own records, and the series may have further members that aren't given here. A pair of members is compared in the methods that have both. The methods disagree on it if two put it in opposite orders, each by more than any stated margin, and it's otherwise too close to tell if one is within that margin. Signs are counted likewise. A percentage is null where the mean size is within the margin. Agreement between methods doesn't show that they're right.", "quantities": [{"quantity": "the barrier from the lowest earlier minimum on the surface to the saddle, in eV", "methods_and_checks": ["Plane-wave PAW DFT on slabs in the DFT code, with no zero-point terms. A learned potential proposed the structures, r²SCAN+rVV10 converged them, and any other method is a single point on those. This sort of step missed our check against measurements. Against 3 measured activation energies of hydrides' and HCl's sticking on Si(001) and Ge(001), with zero-point terms added and the lowest of our mechanisms for each, r²SCAN+rVV10 was off by 0.33 eV on average (98% of their mean size), and too low in each. On the same structures the error was 0.26 eV (77%) in HSE06-D3(BJ), 0.21 eV (62%) in rev-vdW-DF2, 0.19 eV (57%) in RPBE. An apparent activation energy of sticking is only a rough measure of the saddle's energy from the gas. RPBE has no dispersion term, so can put a state that dispersion binds, as it does a large adsorbed molecule, far too high. The methods' agreement is therefore also counted without it."], "members": [{"member": "(0001)-2×2 with metal adatoms, at an adatom and the nearest rest atom (bare In and bare In)", "note": "Its own record lists a doubt. One of its states has partly filled levels, and so no true spin state. In its lowest product a bond of the surface's own has opened. Its reaction energy is for the product in which B(C₂H₅)₂ goes to the In rest atom and C₂H₅ to the In adatom, and its other values are for a path on which B(C₂H₅)₂ goes to the In adatom and C₂H₅ to the In rest atom.", "r²SCAN+rVV10": 1.11, "HSE06-D3(BJ)": 1.08, "rev-vdW-DF2": 1.15, "RPBE": 1.38}, {"member": "(10-10), at two bonded surface atoms (bare In and bare N)", "r²SCAN+rVV10": 0.3, "HSE06-D3(BJ)": 0.26, "rev-vdW-DF2": 0.38, "RPBE": 0.38}], "agreement": {"margin": 0.03, "all methods but RPBE": {"on_each_member's_sign": {"agree": 2, "disagree": 0}, "on_each_pair's_order": {"agree": 1, "disagree": 0}}, "all methods": {"on_each_member's_sign": {"agree": 2, "disagree": 0}, "on_each_pair's_order": {"agree": 1, "disagree": 0}}, "HSE06-D3(BJ) against r²SCAN+rVV10": {"on_each_member's_sign": {"agree": 2, "disagree": 0}, "on_each_pair's_order": {"agree": 1, "disagree": 0}, "mean_difference": -0.035, "mean_absolute_difference_as_percent_of_the_mean_size": 5.0, "mean_absolute_difference_in_changes_between_members_as_percent_of_their_mean_size": 1.2}, "rev-vdW-DF2 against r²SCAN+rVV10": {"on_each_member's_sign": {"agree": 2, "disagree": 0}, "on_each_pair's_order": {"agree": 1, "disagree": 0}, "mean_difference": 0.06, "mean_absolute_difference_as_percent_of_the_mean_size": 8.5, "mean_absolute_difference_in_changes_between_members_as_percent_of_their_mean_size": 4.9}, "RPBE against r²SCAN+rVV10": {"on_each_member's_sign": {"agree": 2, "disagree": 0}, "on_each_pair's_order": {"agree": 1, "disagree": 0}, "mean_difference": 0.175, "mean_absolute_difference_as_percent_of_the_mean_size": 24.8, "mean_absolute_difference_in_changes_between_members_as_percent_of_their_mean_size": 23.5}}}, {"quantity": "the largest rise on the whole way from the reactants to the products, any desorption included, in eV", "methods_and_checks": ["Plane-wave PAW DFT on slabs in the DFT code, with no zero-point terms. A learned potential proposed the structures, r²SCAN+rVV10 converged them, and any other method is a single point on those. This sort of step missed our check against measurements. Against 3 measured activation energies of hydrides' and HCl's sticking on Si(001) and Ge(001), with zero-point terms added and the lowest of our mechanisms for each, r²SCAN+rVV10 was off by 0.33 eV on average (98% of their mean size), and too low in each. On the same structures the error was 0.26 eV (77%) in HSE06-D3(BJ), 0.21 eV (62%) in rev-vdW-DF2, 0.19 eV (57%) in RPBE. An apparent activation energy of sticking is only a rough measure of the saddle's energy from the gas. RPBE has no dispersion term, so can put a state that dispersion binds, as it does a large adsorbed molecule, far too high. The methods' agreement is therefore also counted without it."], "members": [{"member": "(0001)-2×2 with metal adatoms, at an adatom and the nearest rest atom (bare In and bare In)", "note": "Its own record lists a doubt. One of its states has partly filled levels, and so no true spin state. In its lowest product a bond of the surface's own has opened. Its reaction energy is for the product in which B(C₂H₅)₂ goes to the In rest atom and C₂H₅ to the In adatom, and its other values are for a path on which B(C₂H₅)₂ goes to the In adatom and C₂H₅ to the In rest atom.", "r²SCAN+rVV10": 1.11, "HSE06-D3(BJ)": 1.08, "rev-vdW-DF2": 1.15, "RPBE": 1.86}, {"member": "(10-10), at two bonded surface atoms (bare In and bare N)", "r²SCAN+rVV10": 0.3, "HSE06-D3(BJ)": 0.26, "rev-vdW-DF2": 0.38, "RPBE": 0.38}], "agreement": {"margin": 0.03, "all methods but RPBE": {"on_each_member's_sign": {"agree": 2, "disagree": 0}, "on_each_pair's_order": {"agree": 1, "disagree": 0}}, "all methods": {"on_each_member's_sign": {"agree": 2, "disagree": 0}, "on_each_pair's_order": {"agree": 1, "disagree": 0}}, "HSE06-D3(BJ) against r²SCAN+rVV10": {"on_each_member's_sign": {"agree": 2, "disagree": 0}, "on_each_pair's_order": {"agree": 1, "disagree": 0}, "mean_difference": -0.035, "mean_absolute_difference_as_percent_of_the_mean_size": 5.0, "mean_absolute_difference_in_changes_between_members_as_percent_of_their_mean_size": 1.2}, "rev-vdW-DF2 against r²SCAN+rVV10": {"on_each_member's_sign": {"agree": 2, "disagree": 0}, "on_each_pair's_order": {"agree": 1, "disagree": 0}, "mean_difference": 0.06, "mean_absolute_difference_as_percent_of_the_mean_size": 8.5, "mean_absolute_difference_in_changes_between_members_as_percent_of_their_mean_size": 4.9}, "RPBE against r²SCAN+rVV10": {"on_each_member's_sign": {"agree": 2, "disagree": 0}, "on_each_pair's_order": {"agree": 1, "disagree": 0}, "mean_difference": 0.415, "mean_absolute_difference_as_percent_of_the_mean_size": 58.9, "mean_absolute_difference_in_changes_between_members_as_percent_of_their_mean_size": 82.7}}}, {"quantity": "the saddle's energy from the gas, in eV", "methods_and_checks": ["Plane-wave PAW DFT on slabs in the DFT code, with no zero-point terms. A learned potential proposed the structures, r²SCAN+rVV10 converged them, and any other method is a single point on those. This sort of step missed our check against measurements. Against 3 measured activation energies of hydrides' and HCl's sticking on Si(001) and Ge(001), with zero-point terms added and the lowest of our mechanisms for each, r²SCAN+rVV10 was off by 0.33 eV on average (98% of their mean size), and too low in each. On the same structures the error was 0.26 eV (77%) in HSE06-D3(BJ), 0.21 eV (62%) in rev-vdW-DF2, 0.19 eV (57%) in RPBE. An apparent activation energy of sticking is only a rough measure of the saddle's energy from the gas. RPBE has no dispersion term, so can put a state that dispersion binds, as it does a large adsorbed molecule, far too high. The methods' agreement is therefore also counted without it."], "members": [{"member": "(0001)-2×2 with metal adatoms, at an adatom and the nearest rest atom (bare In and bare In)", "note": "Its own record lists a doubt. One of its states has partly filled levels, and so no true spin state. In its lowest product a bond of the surface's own has opened. Its reaction energy is for the product in which B(C₂H₅)₂ goes to the In rest atom and C₂H₅ to the In adatom, and its other values are for a path on which B(C₂H₅)₂ goes to the In adatom and C₂H₅ to the In rest atom.", "r²SCAN+rVV10": 0.35, "HSE06-D3(BJ)": 0.18, "rev-vdW-DF2": 0.59, "RPBE": 1.86}, {"member": "(10-10), at two bonded surface atoms (bare In and bare N)", "r²SCAN+rVV10": -1.57, "HSE06-D3(BJ)": -1.75, "rev-vdW-DF2": -1.2, "RPBE": 0.36}], "agreement": {"margin": 0.03, "all methods but RPBE": {"on_each_member's_sign": {"agree": 2, "disagree": 0}, "on_each_pair's_order": {"agree": 1, "disagree": 0}}, "all methods": {"on_each_member's_sign": {"agree": 1, "disagree": 1}, "on_each_pair's_order": {"agree": 1, "disagree": 0}}, "HSE06-D3(BJ) against r²SCAN+rVV10": {"on_each_member's_sign": {"agree": 2, "disagree": 0}, "on_each_pair's_order": {"agree": 1, "disagree": 0}, "mean_difference": -0.175, "mean_absolute_difference_as_percent_of_the_mean_size": 18.2, "mean_absolute_difference_in_changes_between_members_as_percent_of_their_mean_size": 0.5}, "rev-vdW-DF2 against r²SCAN+rVV10": {"on_each_member's_sign": {"agree": 2, "disagree": 0}, "on_each_pair's_order": {"agree": 1, "disagree": 0}, "mean_difference": 0.305, "mean_absolute_difference_as_percent_of_the_mean_size": 31.8, "mean_absolute_difference_in_changes_between_members_as_percent_of_their_mean_size": 6.8}, "RPBE against r²SCAN+rVV10": {"on_each_member's_sign": {"agree": 1, "disagree": 1}, "on_each_pair's_order": {"agree": 1, "disagree": 0}, "mean_difference": 1.72, "mean_absolute_difference_as_percent_of_the_mean_size": 179.2, "mean_absolute_difference_in_changes_between_members_as_percent_of_their_mean_size": 21.9}}}, {"quantity": "the adsorption energy, in eV", "methods_and_checks": ["Plane-wave PAW DFT on slabs in the DFT code, with no zero-point terms. A learned potential proposed the structures, r²SCAN+rVV10 converged them, and any other method is a single point on those. This sort of step missed our check against measurements. Against 3 measured activation energies of hydrides' and HCl's sticking on Si(001) and Ge(001), with zero-point terms added and the lowest of our mechanisms for each, r²SCAN+rVV10 was off by 0.33 eV on average (98% of their mean size), and too low in each. On the same structures the error was 0.26 eV (77%) in HSE06-D3(BJ), 0.21 eV (62%) in rev-vdW-DF2, 0.19 eV (57%) in RPBE. An apparent activation energy of sticking is only a rough measure of the saddle's energy from the gas. RPBE has no dispersion term, so can put a state that dispersion binds, as it does a large adsorbed molecule, far too high. The methods' agreement is therefore also counted without it."], "members": [{"member": "(0001)-2×2 with metal adatoms, at an adatom and the nearest rest atom (bare In and bare In)", "note": "Its own record lists a doubt. One of its states has partly filled levels, and so no true spin state. In its lowest product a bond of the surface's own has opened. Its reaction energy is for the product in which B(C₂H₅)₂ goes to the In rest atom and C₂H₅ to the In adatom, and its other values are for a path on which B(C₂H₅)₂ goes to the In adatom and C₂H₅ to the In rest atom.", "r²SCAN+rVV10": -0.76, "HSE06-D3(BJ)": -0.9, "rev-vdW-DF2": -0.56, "RPBE": 0.47}, {"member": "(10-10), at two bonded surface atoms (bare In and bare N)", "r²SCAN+rVV10": -1.88, "HSE06-D3(BJ)": -2.01, "rev-vdW-DF2": -1.58, "RPBE": -0.02}], "agreement": {"margin": 0.03, "all methods but RPBE": {"on_each_member's_sign": {"agree": 2, "disagree": 0}, "on_each_pair's_order": {"agree": 1, "disagree": 0}}, "all methods": {"on_each_member's_sign": {"agree": 0, "disagree": 1, "too_close_to_tell": 1}, "on_each_pair's_order": {"agree": 1, "disagree": 0}}, "HSE06-D3(BJ) against r²SCAN+rVV10": {"on_each_member's_sign": {"agree": 2, "disagree": 0}, "on_each_pair's_order": {"agree": 1, "disagree": 0}, "mean_difference": -0.135, "mean_absolute_difference_as_percent_of_the_mean_size": 10.2, "mean_absolute_difference_in_changes_between_members_as_percent_of_their_mean_size": 0.9}, "rev-vdW-DF2 against r²SCAN+rVV10": {"on_each_member's_sign": {"agree": 2, "disagree": 0}, "on_each_pair's_order": {"agree": 1, "disagree": 0}, "mean_difference": 0.25, "mean_absolute_difference_as_percent_of_the_mean_size": 18.9, "mean_absolute_difference_in_changes_between_members_as_percent_of_their_mean_size": 8.9}, "RPBE against r²SCAN+rVV10": {"on_each_member's_sign": {"agree": 0, "disagree": 1, "too_close_to_tell": 1}, "on_each_pair's_order": {"agree": 1, "disagree": 0}, "mean_difference": 1.54, "mean_absolute_difference_as_percent_of_the_mean_size": 117.0, "mean_absolute_difference_in_changes_between_members_as_percent_of_their_mean_size": 56.2}}}, {"quantity": "the reaction energy, in eV", "methods_and_checks": ["Plane-wave PAW DFT on slabs in the DFT code, with no zero-point terms. A learned potential proposed the structures, r²SCAN+rVV10 converged them, and any other method is a single point on those. This sort of step missed our check against measurements. Against 3 measured activation energies of hydrides' and HCl's sticking on Si(001) and Ge(001), with zero-point terms added and the lowest of our mechanisms for each, r²SCAN+rVV10 was off by 0.33 eV on average (98% of their mean size), and too low in each. On the same structures the error was 0.26 eV (77%) in HSE06-D3(BJ), 0.21 eV (62%) in rev-vdW-DF2, 0.19 eV (57%) in RPBE. An apparent activation energy of sticking is only a rough measure of the saddle's energy from the gas. RPBE has no dispersion term, so can put a state that dispersion binds, as it does a large adsorbed molecule, far too high. The methods' agreement is therefore also counted without it."], "members": [{"member": "(0001)-2×2 with metal adatoms, at an adatom and the nearest rest atom (bare In and bare In)", "note": "Its own record lists a doubt. One of its states has partly filled levels, and so no true spin state. In its lowest product a bond of the surface's own has opened. Its reaction energy is for the product in which B(C₂H₅)₂ goes to the In rest atom and C₂H₅ to the In adatom, and its other values are for a path on which B(C₂H₅)₂ goes to the In adatom and C₂H₅ to the In rest atom.", "r²SCAN+rVV10": -0.06, "HSE06-D3(BJ)": -0.31, "rev-vdW-DF2": 0.14, "RPBE": 0.97}, {"member": "(10-10), at two bonded surface atoms (bare In and bare N)", "r²SCAN+rVV10": -2.91, "HSE06-D3(BJ)": -3.1, "rev-vdW-DF2": -2.59, "RPBE": -1.25}], "agreement": {"margin": 0.03, "all methods but RPBE": {"on_each_member's_sign": {"agree": 1, "disagree": 1}, "on_each_pair's_order": {"agree": 1, "disagree": 0}}, "all methods": {"on_each_member's_sign": {"agree": 1, "disagree": 1}, "on_each_pair's_order": {"agree": 1, "disagree": 0}}, "HSE06-D3(BJ) against r²SCAN+rVV10": {"on_each_member's_sign": {"agree": 2, "disagree": 0}, "on_each_pair's_order": {"agree": 1, "disagree": 0}, "mean_difference": -0.22, "mean_absolute_difference_as_percent_of_the_mean_size": 14.8, "mean_absolute_difference_in_changes_between_members_as_percent_of_their_mean_size": 2.1}, "rev-vdW-DF2 against r²SCAN+rVV10": {"on_each_member's_sign": {"agree": 1, "disagree": 1}, "on_each_pair's_order": {"agree": 1, "disagree": 0}, "mean_difference": 0.26, "mean_absolute_difference_as_percent_of_the_mean_size": 17.5, "mean_absolute_difference_in_changes_between_members_as_percent_of_their_mean_size": 4.2}, "RPBE against r²SCAN+rVV10": {"on_each_member's_sign": {"agree": 1, "disagree": 1}, "on_each_pair's_order": {"agree": 1, "disagree": 0}, "mean_difference": 1.35, "mean_absolute_difference_as_percent_of_the_mean_size": 90.6, "mean_absolute_difference_in_changes_between_members_as_percent_of_their_mean_size": 22.1}}}]}